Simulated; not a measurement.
{"formula": "Eu3Sb4S9", "space_group": "Pnma", "property": "a calculation that gave no result", "of": "relaxed structure and ground state", "method": {"name": "r²SCAN+D4", "program": "dft", "in_general": "The crystal is relaxed with density functional theory in a plane-wave PAW code, using r²SCAN+D4, with spin. That is r²SCAN, a meta-GGA functional, with the D4 correction for dispersion forces. DFT starts from a learned potential's guess (PET-MAD or PET-OMat) where that lies near the starting structure, and from the starting structure too where the guess goes far. A few collinear magnetic orders are tried wherever a moment survives, and the relaxation keeps the starting symmetry unless such an order lowers it. All this is at 0 K, for perfectly ordered crystals, without zero-point energy, spin–orbit coupling or a Hubbard U. D4 adds an attraction between pairs of atoms, whose strength goes by their elements, their numbers of neighbours and their estimated charges, and a term for triples. For many elements the pairs' strength can change abruptly with the number of neighbours, which put steps of up to 40 meV per atom in the energies of their measured crystals as we scaled the cells. Such steps turned up with Be, Na, Mg, K, Ca, Cr, Mn, Fe, Co, Ni, Rb, Sr, Tc, Ru, Pd, In, Sn, Cs, Ba, Eu, Re, Os, Tl and Pb, though seldom with some of them. Smaller ones, of up to about 7 meV per atom, also turned up with some of the other elements, most often Mo and W."}, "notes": ["Its times may leave out other runs that it had begun."], "structure": {"relaxed_in": null, "starting_structure": "a measured one from the Crystallography Open Database", "before_relaxation": {"space_group": "Pnma", "cell": {"a": 16.495, "b": 4.031, "c": 23.843}, "sites": [["Eu", "4c", 0.057, 0.25, 0.2335], ["Eu", "4c", 0.1222, 0.25, 0.0543], ["Eu", "4c", 0.3259, 0.25, 0.1731], ["Sb", "4c", 0.0879, 0.25, 0.8936], ["Sb", "4c", 0.1681, 0.25, 0.5052], ["Sb", "4c", 0.2542, 0.25, 0.8208], ["Sb", "4c", 0.4714, 0.25, 0.894], ["S", "4c", 0.0394, 0.25, 0.6956], ["S", "4c", 0.1372, 0.25, 0.3486], ["S", "4c", 0.2498, 0.25, 0.59], ["S", "4c", 0.2533, 0.25, 0.9647], ["S", "4c", 0.2971, 0.25, 0.7237], ["S", "4c", 0.3653, 0.25, 0.3006], ["S", "4c", 0.4369, 0.25, 0.0672], ["S", "4c", 0.4384, 0.25, 0.4635], ["S", "4c", 0.4481, 0.25, 0.6381]]}}, "notes_on_the_results": {"notes": ["It was stopped before it finished."]}, "run_times": {"this_calculation": ["The learned potential PET-OMat, first guess at the structure, which DFT may not use (64 atoms): 12 s on 4 vCPUs (AMD EPYC).", "r²SCAN+D4 single point, 29 runs (spin-polarised): from 50 s (64 atoms, 8 k-points) to 13 min (128 atoms, 16 k-points, light settings) on 16 vCPUs, summing to 2.6 h.", "r²SCAN+D4 relaxation (64 atoms, 10 k-points, spin-polarised, 6 steps): 2.3 min on 16 vCPUs (Intel Xeon).", "r²SCAN+D4 relaxation, with its SCF unconverged, 2 runs (64 atoms, spin-polarised): 72 min (28 k-points, 5 steps) and 85 min (72 k-points) on 16 vCPUs (Intel Xeon).", "r²SCAN+D4 relaxation (64 atoms, 28 k-points, spin-polarised, 18 steps): 9.6 h on 32 vCPUs (AMD EPYC).", "r²SCAN+D4 relaxation (64 atoms, 28 k-points, spin-polarised, 10 steps): 74 min on 16 vCPUs (AMD EPYC).", "r²SCAN+D4 single point, with its SCF unconverged, 60 runs (64 atoms, spin-polarised): from 15 min to 1.9 h (both of those: 28 k-points, light settings) on 16 vCPUs, summing to 45 h.", "r²SCAN+D4 single point, 9 runs (64 atoms, spin-polarised): from 5.0 min (28 k-points, light settings) to 38 min (72 k-points) on 16 vCPUs, summing to 1.9 h.", "r²SCAN+D4 single point, 55 runs (64 atoms, spin-polarised): from 3.0 min to 3.9 h (both of those: 28 k-points, light settings) on 32 vCPUs, summing to 83 h.", "Together these used 3812 vCPU-hours."]}}